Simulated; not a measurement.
{"formula": "CsRbCdPb", "space_group": "P2_1/m", "property": "spin–orbit splittings at the band edges", "method": {"name": "r²SCAN with spin–orbit coupling", "program": "dft", "known_error": "In our tests on 11 semiconductors with no atom heavier than tellurium, r²SCAN's split-off energies were typically 5% under the measured ones (in Carrier and Wei, arXiv:cond-mat/0403409), while its gaps are usually too narrow, and its spin splittings have had only one test against measurement (Sakano et al., arXiv:1205.3005)."}, "notes": ["The bands, and so the gap, were made self-consistent with spin–orbit coupling, with no atom moved.", "The crystal has an inversion, which with time reversal keeps every level twofold, so no band's spins are split.", "Coordinates of k are in the reciprocal axes of the conventional cell.", "The remaining notes are on the crystal's structure and ground state.", "Without spin–orbit coupling, the gap in r²SCAN of a compound of Pb, Bi or Po can be far wider than the real one, as it is in PbTe and Bi₂Te₃."], "values": {"r²SCAN_gap_without_the_coupling_eV": 0.41, "r²SCAN_gap_with_the_coupling_eV": 0.36, "valence_top_at": "near k = (0.17, 0.35, 0.25)", "conduction_bottom_at": "Γ", "valence_spin_splitting_meV": 0, "valence_spin_splitting_coefficient_α_eV_Å": 0, "conduction_spin_splitting_meV": 0, "conduction_spin_splitting_coefficient_α_eV_Å": 0}, "structure": {"cell": {"a": 7.163, "b": 6.908, "c": 7.682, "beta": 106.96}, "sites": [["Cs", "2e", 0.4607, 0.25, 0.8231], ["Rb", "2e", 0.8098, 0.25, 0.495], ["Cd", "2a", 0, 0, 0], ["Pb", "2e", 0.2375, 0.25, 0.2692]], "relaxed_in": "r²SCAN", "starting_structure": "a calculated one from the Open Quantum Materials Database"}, "ground_state": {"method": "r²SCAN", "program": "dft", "energy_above_hull_meV_per_atom": 0, "magnetic_order": "none"}, "notes_on_the_results": {"notes": ["Without the coupling, neither edge is a threefold level that lies clear of the other bands, so no split-off energy is given."]}, "run_times": {"this_property": ["r²SCAN+SOC single point with band energies (8 atoms, 40 k-points, with a search for the band edges over many further k-points): 21 s on 16 vCPUs (Intel Xeon)."]}}